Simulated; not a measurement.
{"formula": "Fe2CoPt6", "space_group": "Fmmm", "property": "magnetic moments under pressure", "method": {"name": "r²SCAN, from cells of slightly less and more volume with the shape and atoms relaxed, at 0 K", "program": "dft", "known_error": "In our tests of r²SCAN on three strongly magnetic metals, the net moment's fall with pressure was within 12% of the measured one in two of them, but three times too small in YFe₂, and in 29 crystals whose d ln m/d ln V was 1 or more, another meta-GGA found no magnetic order in half, and typically differed by a factor of two in the rest."}, "notes": ["The values leave out spin–orbit coupling.", "The remaining notes are on the crystal's structure and ground state.", "r²SCAN can give a metal moments that are too large, or that the real one lacks, and can choose the wrong order."], "values": {"log_moment_slope_with_log_volume": 0.38, "hydrostatic_bulk_modulus_GPa": 232}, "structure": {"cell": {"a": 3.885, "b": 11.332, "c": 11.687}, "sites": [["Fe", "8i", 0, 0, 0.3411], ["Co", "4a", 0, 0, 0], ["Pt", "8h", 0, 0.3407, 0], ["Pt", "16m", 0, 0.1554, 0.1674]], "relaxed_in": "r²SCAN", "starting_structure": "a calculated one from the Alexandria database"}, "ground_state": {"method": "r²SCAN", "program": "dft", "energy_above_hull_meV_per_atom": 0, "magnetic_order": "ferromagnetic"}, "notes_on_the_results": {"notes": ["With 2% less and more volume (steps of 0.02 in ln V), and the shape and atoms relaxed, in the same magnetic order, the pressure changes by +4.88 and −4.41 GPa, which is a bulk modulus of 232 GPa. Each 1% of volume changes a by 0.32%, b by 0.37% and c by 0.32%.", "The integral of the spin density's size, which is 1.31 μB per atom, changes by −0.80% when squeezed and by +0.72% when stretched, so d ln m/d ln V is 0.38. The net moment changes by −0.084 and +0.075 μB per formula unit."]}, "run_times": {"this_property": ["r²SCAN relaxation in a fixed cell, 8 runs (9 atoms, 648 k-points, spin-polarised): from 19 s (2 steps) to 36 s (3 steps) on 16 vCPUs (AMD EPYC), summing to 3.4 min."]}}